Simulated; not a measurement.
{"formula": "Sr2CoMoO6", "space_group": "Fm-3m", "property": "altermagnetism and spin splitting", "method": {"name": "r²SCAN+U (U = 2.3 eV on Co and 2.7 eV on Mo)", "program": "dft", "known_error": "Its classing of a given order agreed with a second analysis for all 137 antiferromagnets in our tests, so it is as sure as the calculated order and structure."}, "notes": ["In the calculated order, spins are opposed in half of the Co–Co pairs at 5.60 Å and in all at 7.92 Å. The real crystal's pattern can be another.", "The remaining notes are on the crystal's structure and ground state.", "In our tests on oxides, the gap in r²SCAN with a U missed measured ones by 0.5 eV on average, and was about as often too wide as too narrow.", "r²SCAN+U can choose the wrong magnetic order, or give one to a crystal that really has none."], "caution": "The crystal's structure or ground state is in some doubt; see the notes after the results.", "structure": {"cell": {"a": 7.918}, "sites": [["Sr", "8c", 0.25, 0.25, 0.25], ["Co", "4a", 0, 0, 0], ["Mo", "4b", 0.5, 0.5, 0.5], ["O", "24e", 0.259, 0, 0]], "relaxed_in": "r²SCAN+U (U = 2.3 eV on Co and 2.7 eV on Mo)", "starting_structure": "a calculated one from the Materials Project"}, "values": {"is_altermagnet": false, "largest_spin_moment_within_a_sphere_μB": 2.61}, "ground_state": {"method": "r²SCAN+U", "program": "dft", "energy_above_hull_meV_per_atom": 9, "magnetic_order": "antiferromagnetic"}, "notes_on_the_results": {"notes": ["It isn't an altermagnet, since a translation takes one spin's atoms to the other's, which makes the two spins' bands the same at every k-point. None of the orders that were searched is one.", "The remaining notes are on the crystal's structure and ground state.", "The crystal lies 9 meV per atom above another structure of this formula, one from the Materials Project in space group I4/m."]}}